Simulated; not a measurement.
{"material": "amorphous Al₂SiO₅", "defect": "Co in place of Al", "method": "These results are calculated by density functional theory, in the hybrid HSE06 unless a key names another functional. The film is modelled by 6 periodic cells, with no surface, which were chosen from 8 for a low energy, a wide gap and few dangling bonds. First the learned potential PET-MAD-S 1.6 quenched them from the melt at about 70 K/ps, with springs to keep hot anions from pairing. r²SCAN then aged each by keeping whichever of over 100 local disturbances lowered it, and r²SCAN+rVV10 relaxed it to zero stress. Plain r²SCAN then relaxed its atoms once more. Each site is a random Al atom of a cell. The film only relaxes about the defect, and isn't melted or annealed with it, so an impurity that was there during growth may be bonded otherwise. Our plane-wave PAW DFT code relaxed each charge at fixed volume and spin, first in r²SCAN (500 eV) from distorted starts and from the neighbouring charges' structures, and then in HSE06 (450 eV) from the best of those, at the k-point (¼, ¼, ¼), with Γ too for the band edges. Spin–orbit coupling and zero-point motion are left out. Charged cells have Kumagai and Oba's correction, and vertical levels that of Gake et al., both in our own code, with the film's dielectric constants from perturbation theory in r²SCAN, at Γ in one to three of its cells.", "known_error": "In our tests, mostly on vacancies, H and main-group guests in oxides and nitrides, a site's thermodynamic level in HSE06 moved by 0.05 eV in VASP at the same structures (root mean square), by 0.2 in a cell four times as large, and by 0.2 with 60% more starts, which moved a mean of six sites by 0.1. Most hardly moved, and a few by 1 eV or more. Those starts moved HSE06's vertical levels by 0.4 eV, and formation energies in both HSE06 and r²SCAN by 0.2, apart from two sites in Si₃N₄. Where we compared them, HSE06's gaps of such cells lay from about 1.5 eV under measured ones (SiO₂ and AlN) to about 1 over (Nb₂O₅), so whether a level near an edge is in a real film's gap isn't settled.", "check_against_measurements": "In HSE06, eleven vertical levels in amorphous oxides were 0.9 eV from measured absorption, photoemission and detrapping energies (root mean square), which misses our bar of 0.6, though an absorption also has the attraction that these leave out. The error in a change was 1.2 eV, against 2.1 for predicting none. HSE06's thermodynamic levels in two silicate glasses failed against redox potentials in melts: under 80% of pairs were in order, and changes were worse than predicting none. A melt compensates each charge and these cells don't, and the errors follow the defect's charge, by about 1 eV for each unit.", "warnings": ["Some of these results are doubtful; see the notes after them."], "definitions": "A level is the Fermi level at which two relaxed charges are equal in energy, whatever barrier lies between them. A vertical level keeps the atoms of its first charge, and has no attraction between electron and hole. Each method's edges are its own highest filled and lowest empty levels of the same cell with nothing added. They can be tail states, and they and the film's own traps can lie on the miscoordinated atoms that a fast quench leaves. U is the level at which a charge gains an electron less that at which it loses one. It is given only at sites where every carrier is on or beside the defect, and the spin on the Co changes in both steps with no bond between anions made or broken, so its mean needn't be the difference of the mean levels. A carrier counts as spread if under about half of it lies in a sphere of 15 atoms' volume. So small a cell can't hold a shallow, hydrogen-like state. A state with no unpaired electron is spin-restricted. Each method has its own state of each charge, which is the lowest that it found, except that one with a spread carrier has to be 0.7 eV lower to count, and one with a carrier trapped elsewhere 0.5 eV. Charges that weren't tried can be lower, as the film itself can trap further carriers. A bond is any contact within 0.45 Å of the covalent radii's sum that no third atom bridges at over 80°. Formation energies have the Fermi level at the method's own valence edge, and exchange atoms with fcc Co and fcc Al. They leave out what the glass itself gained, where undoing the defect shows a gain. If the Co held all the change, its formal valence would be the charge plus 3. An atom's spin or share is that in its Voronoi cell.", "charges_tried": ["+1", "0", "−1", "−2"], "site": "1 of 6", "place_angstrom": [9.61, 1.82, 4.29], "bonds_of_the_Al_that_was_there_in_r2scan": "O at 1.69, O at 1.71, O at 1.77, O at 1.82 Å", "the_host_cells_atoms_by_number_of_bonds_in_r2scan": {"Al": {"4": 12, "5": 13, "6": 3}, "O": {"2": 24, "3": 45, "4": 1}, "Si": {"4": 14}}, "structure_before_relaxing_made_from_the_r2scan_host": {"lattice_angstrom": [[10.888, -0.079, 0.118], [-0.082, 11.377, -0.015], [0.118, -0.008, 10.495]], "positions_angstrom": {"Al1": [5.5, 3.49, 6.56], "Al2": [3.25, 6.73, 4.83], "Al3": [6.66, 0.63, 7.4], "Al4": [4.6, 1.28, 4.13], "Al5": [5.58, 9.27, 8.54], "Al6": [2.95, 8.2, 7.09], "Al7": [7.07, 10.8, 4.66], "Al8": [3.41, 3.93, 8.96], "Al9": [7.32, 7.3, 9.79], "Al10": [5.55, 6.61, 2.05], "Al11": [2.22, 10.09, 4.27], "Al12": [3.29, 8.35, 0.02], "Al13": [3.8, 2.05, 1.01], "Al14": [4.62, 9.95, 5.51], "Al15": [9.02, 7.96, 2.28], "Al16": [9.33, 3.24, 0.22], "Al17": [4.74, 3.98, 3.48], "Al18": [0.73, 3.46, 8.5], "Al19": [0.29, 7.69, 0.63], "Al20": [0.45, 5.85, 3.08], "Al21": [9.62, 0.6, 8.81], "Al22": [5.57, 4.76, 10.39], "Al23": [9.42, -0.14, 6.18], "Al24": [1.47, 1.46, 10.24], "Al25": [2.8, 3.67, 5.83], "Al26": [2.96, 6.21, 1.85], "Al27": [4.69, -0.07, 9.98], "O28": [5.91, 11.35, 5.91], "O29": [1.87, 6.25, 0.49], "O30": [9.1, 10.78, 9.96], "O31": [1.72, 8.86, 0.59], "O32": [4.51, 9.3, 7.14], "O33": [0.99, 4.33, 2.47], "O34": [4.35, 5.15, 2.04], "O35": [3.22, 8.73, 5.03], "O36": [10.42, 9.11, 1.55], "O37": [6.43, 4.31, 2.99], "O38": [10.54, 5.6, 7.31], "O39": [1.7, 6.98, 6.1], "O40": [3.65, 11.17, 4.59], "O41": [5.31, 0.79, 0.88], "O42": [8.51, 4.02, 7.63], "O43": [0.67, 11.32, 0.34], "O44": [1.83, 0.62, 6.98], "O45": [5.75, 11.18, 8.64], "O46": [1.2, 3.31, 6.74], "O47": [8.55, 3.14, 4.03], "O48": [3.86, 3.46, 7.25], "O49": [7.46, 1.96, 1.91], "O50": [10.23, 4.3, 9.44], "O51": [8.65, 0.37, 4.58], "O52": [5.95, 7.41, 8.39], "O53": [0.13, 1.73, 8.78], "O54": [10.65, 5.82, 4.75], "O55": [7.1, 9.13, 9.48], "O56": [8.29, 8.26, 0.65], "O57": [6.04, 5.1, 6.8], "O58": [0.31, 7.16, 9.46], "O59": [4.07, 7.54, 1.37], "O60": [4.59, 5.35, 8.96], "O61": [3.29, 0.87, 10.16], "O62": [10.76, 2.5, 0.82], "O63": [1.71, 10.34, 2.67], "O64": [2.11, 6.65, 3.3], "O65": [5.18, 2.76, 5.01], "O66": [10.33, 6.69, 2.04], "O67": [6.23, 6.29, 0.43], "O68": [0.82, 10.29, 5.3], "O69": [8.49, 6.39, 8.93], "O70": [5.0, 6.9, 3.96], "O71": [6.0, 9.29, 4.45], "O72": [4.32, 2.37, 2.73], "O73": [2.09, 2.12, 1.46], "O74": [2.94, 7.51, 8.95], "O75": [10.37, 10.71, 7.55], "O76": [4.47, 9.56, 9.96], "O77": [8.22, 9.8, 5.94], "O78": [1.95, 5.09, 8.53], "O79": [2.09, 2.92, 9.43], "O80": [8.64, 4.15, 1.52], "O81": [7.24, 10.61, 1.37], "O82": [10.53, 1.4, 5.81], "O83": [4.4, 3.42, 10.45], "O84": [9.08, 8.65, 3.85], "O85": [10.01, 7.87, 6.25], "O86": [4.07, 6.78, 6.61], "O87": [3.51, 4.82, 4.71], "O88": [7.44, 7.35, 5.41], "O89": [6.46, 2.4, 7.64], "O90": [2.37, 2.19, 4.96], "O91": [6.1, 0.36, 3.41], "O92": [8.39, 0.65, 7.43], "O93": [6.95, 4.0, 9.73], "O94": [1.82, 9.41, 7.62], "O95": [7.05, 7.41, 2.75], "O96": [10.97, 1.81, 3.29], "O97": [8.54, 2.11, 9.55], "Si98": [5.19, 6.17, 7.63], "Si99": [6.59, 0.62, 1.87], "Si100": [9.37, 5.23, 8.34], "Si101": [0.11, 6.65, 5.99], "Si102": [1.21, 1.78, 6.04], "Si103": [7.61, 3.11, 8.62], "Si104": [8.76, 8.36, 5.39], "Si105": [0.76, 2.8, 2.06], "Si106": [6.39, 7.7, 4.22], "Si107": [1.0, 10.53, 6.9], "Si108": [7.76, 3.45, 2.67], "Si109": [1.74, 6.44, 9.34], "Si110": [7.97, 9.81, 0.13], "Si111": [0.88, 10.13, 1.33], "Co112": [9.61, 1.82, 4.29]}}, "gap_in_hse06_ev": 5.77, "gap_in_r2scan_ev": 4.63, "levels": [{"charges": "+1/0", "above_valence_edge_in_hse06_ev": 0.23, "below_conduction_edge_in_hse06_ev": 5.54, "above_valence_edge_in_r2scan_ev": 0.11}, {"charges": "0/−1", "above_valence_edge_in_hse06_ev": 2.76, "below_conduction_edge_in_hse06_ev": 3.01, "above_valence_edge_in_r2scan_ev": 2.26}, {"charges": "−1/−2", "above_valence_edge_in_hse06_ev": 5.97, "below_conduction_edge_in_hse06_ev": -0.2, "above_valence_edge_in_r2scan_ev": 4.61, "notes_on_hse06": ["Here it lies above the conduction edge, so charge −2 is at best metastable."]}], "vertical_levels": [{"from_charge": "+1", "to_charge": "0", "above_valence_edge_in_hse06_ev": 1.6, "below_conduction_edge_in_hse06_ev": 4.18}, {"from_charge": "0", "to_charge": "−1", "above_valence_edge_in_hse06_ev": 4.25, "below_conduction_edge_in_hse06_ev": 1.52}, {"from_charge": "−1", "to_charge": "0", "above_valence_edge_in_hse06_ev": 1.54, "below_conduction_edge_in_hse06_ev": 4.23}, {"from_charge": "−2", "to_charge": "−1", "above_valence_edge_in_hse06_ev": 2.49, "below_conduction_edge_in_hse06_ev": 3.28}], "u_by_charge_in_hse06_ev": {"0": 2.52, "−1": 3.22}, "states_in_hse06": [{"charge": "+1", "unpaired_electrons": 3, "carriers": "on or beside the defect", "lowest_of_the_charges_tried_at_fermi_levels": "below 0.23 eV", "formation_energy_in_r2scan_ev": 5.59, "correction_included_in_hse06_ev": 0.4, "bonds_of_the_added_Co": "O at 1.68, O at 1.68, O at 1.80, O at 1.86 Å", "atoms_with_most_spin": [{"atom": "Co112", "spin": 2.39}, {"atom": "O96", "spin": 0.29, "from_the_added_atom_angstrom": 1.7, "bonds": "Si at 1.65, Co at 1.68 Å"}, {"atom": "O47", "spin": 0.15, "from_the_added_atom_angstrom": 1.7, "bonds": "Si at 1.67, Co at 1.68 Å"}], "other_minima": [{"uncorrected_energy_over_this_in_hse06_ev": -0.39, "unpaired_electrons": 3, "carriers": "some trapped elsewhere in the film"}, {"uncorrected_energy_over_this_in_hse06_ev": 0.04, "unpaired_electrons": 5}, {"uncorrected_energy_over_this_in_hse06_ev": 0.52, "unpaired_electrons": 1}], "unpaired_electrons_tried_in_either_method": [1, 3, 5], "starts": {"HSE06": 5, "r²SCAN": 21}, "largest_force_ev_per_angstrom": 0.02, "relaxed_positions_of_atoms_that_moved_over_0.15_angstrom": {"Al20": [0.51, 5.99, 3.07], "O33": [1.26, 4.6, 2.27], "O51": [8.63, 0.51, 4.65], "O62": [10.74, 2.6, 0.93], "O82": [10.66, 1.26, 5.74], "O96": [11.05, 2.47, 3.51], "Si105": [0.87, 3.06, 2.0], "Si108": [7.68, 3.4, 2.54]}}, {"charge": "0", "unpaired_electrons": 4, "carriers": "on or beside the defect", "lowest_of_the_charges_tried_at_fermi_levels": "above 0.23 eV and below 2.76 eV", "formation_energy_in_r2scan_ev": 5.69, "bonds_of_the_added_Co": "O at 1.74, O at 1.76, O at 1.90, O at 1.96 Å", "atoms_with_most_spin": [{"atom": "Co112", "spin": 3.16}, {"atom": "O96", "spin": 0.29, "from_the_added_atom_angstrom": 1.7, "bonds": "Si at 1.60, Co at 1.74 Å"}, {"atom": "O47", "spin": 0.26, "from_the_added_atom_angstrom": 1.8, "bonds": "Si at 1.62, Co at 1.76 Å"}, {"atom": "O51", "spin": 0.12, "from_the_added_atom_angstrom": 1.9, "bonds": "Al at 1.75, Al at 1.83, Co at 1.90 Å"}], "other_minima": [{"uncorrected_energy_over_this_in_hse06_ev": 0.14, "unpaired_electrons": 2}], "unpaired_electrons_tried_in_either_method": [0, 2, 4], "starts": {"HSE06": 2, "r²SCAN": 15}, "largest_force_ev_per_angstrom": 0.033, "relaxed_positions_of_atoms_that_moved_over_0.15_angstrom": {"O47": [8.44, 3.25, 4.02]}}, {"charge": "−1", "unpaired_electrons": 3, "carriers": "on or beside the defect", "lowest_of_the_charges_tried_at_fermi_levels": "above 2.76 eV", "formation_energy_in_r2scan_ev": 7.95, "correction_included_in_hse06_ev": 0.13, "bonds_of_the_added_Co": "O at 1.85, O at 1.89, O at 1.97, O at 2.02 Å", "atoms_with_most_spin": [{"atom": "Co112", "spin": 2.71}], "unpaired_electrons_tried_in_either_method": [1, 3], "starts": {"HSE06": 2, "r²SCAN": 19}, "largest_force_ev_per_angstrom": 0.029, "relaxed_positions_of_atoms_that_moved_over_0.15_angstrom": {"Al4": [4.44, 1.34, 4.2], "Al26": [2.82, 6.08, 1.85], "O29": [1.89, 6.49, 0.4], "O33": [1.34, 4.72, 2.13], "O37": [6.33, 4.46, 2.81], "O43": [0.59, 11.44, 0.5], "O47": [8.29, 3.37, 4.05], "O62": [10.79, 2.64, 0.94], "O82": [10.68, 1.26, 5.78], "O90": [2.6, 2.08, 5.04], "O96": [11.24, 2.69, 3.59], "Si105": [0.9, 3.12, 2.06], "Co112": [9.6, 2.07, 4.29]}}, {"charge": "−2", "unpaired_electrons": 2, "carriers": "on or beside the defect", "formation_energy_in_r2scan_ev": 12.56, "correction_included_in_hse06_ev": 0.69, "bonds_of_the_added_Co": "O at 1.83, O at 1.86, O at 2.07, O at 2.10, Si at 2.31 Å", "atoms_with_most_spin": [{"atom": "Co112", "spin": 2.23}, {"atom": "Si105", "spin": -0.26, "from_the_added_atom_angstrom": 2.3, "bonds": "O at 1.60, O at 1.64, O at 1.65, Co at 2.31 Å"}], "other_minima": [{"uncorrected_energy_over_this_in_hse06_ev": 0.16, "unpaired_electrons": 2}, {"uncorrected_energy_over_this_in_hse06_ev": 0.17, "unpaired_electrons": 4, "carriers": "some trapped elsewhere in the film"}], "unpaired_electrons_tried_in_either_method": [0, 2, 4], "starts": {"HSE06": 3, "r²SCAN": 23}, "largest_force_ev_per_angstrom": 0.02, "relaxed_positions_of_atoms_that_moved_over_0.15_angstrom": {"Al4": [4.4, 1.35, 4.17], "Al11": [2.26, 9.99, 4.15], "Al23": [9.39, 0.05, 6.02], "Al26": [3.0, 6.4, 1.73], "O29": [2.43, 5.58, 0.25], "O31": [1.97, 7.96, 1.02], "O35": [3.29, 8.67, 4.91], "O43": [0.75, 11.21, 0.25], "O47": [8.88, 3.14, 3.73], "O51": [8.47, 0.52, 4.59], "O58": [0.44, 6.97, 9.69], "O59": [4.34, 7.6, 1.33], "O63": [1.77, 10.23, 2.53], "O68": [0.91, 10.14, 5.23], "O73": [1.97, 2.06, 1.55], "O75": [10.36, 10.77, 7.4], "O78": [1.94, 5.08, 8.37], "O80": [8.51, 4.16, 1.31], "O82": [10.73, 1.26, 5.52], "O90": [2.53, 2.13, 4.94], "O96": [10.46, 0.12, 2.74], "Si102": [1.3, 1.69, 5.95], "Si105": [0.61, 2.76, 2.13], "Si109": [1.87, 6.29, 9.45], "Si111": [0.42, 10.65, 1.72], "Co112": [9.97, 1.63, 3.63]}}], "notes_on_the_results": {"warnings": ["HSE06 often shares a hole between two O in silica, as at five of our six sites of Al there, where spin resonance finds it on one."]}}